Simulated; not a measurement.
{"formula": "Zr2Te3", "space_group": "C2/m", "property": "orbital make-up of the electronic states", "method": {"name": "r²SCAN+rVV10, with Löwdin's projections of the states", "program": "our DFT code", "known_error": "In our tests on 61 crystals, our DFT code and VASP agreed within 0.05 eV on a centre and 1 point on a share nine times in ten, but another choice of orbitals often changes a share by 10 to 60% of itself, and typically moves a centre by 0.1 eV, or by 0.3 for an early metal's d and 0.7 for a metal's p."}, "notes": ["Our DFT code projects the states on free atoms' orbitals, made orthogonal by Löwdin's method, and our own script averages over energy, so counts and shares are approximate.", "A shell's centre is the mean energy of the middle 80% of its filled states, over all its element's atoms, and its marks are the means around their 10% and 90% points. Its count includes its share of the bonds, so a formally empty shell has one too.", "Energies are from the Fermi level, and states are counted down to −17 eV. A shell may have gaps between its marks, so its centre is a mean and needn't be a level. Weight in a distant band can pull a mark far out, and the centre too.", "Densities of states are of both spins, and are converged to about 5%, except beside narrow peaks and in dips. Those at the Fermi level are averaged over about 0.1 eV, so beside a steep edge they take in its tail.", "The rest of the states lies in shells that aren't named, such as most elements' outer s, or in no orbital, as between the atoms. Most metals' empty p shells aren't projected on, so their neighbours' counts and shares take in part of that weight.", "These states are calculated without spin–orbit coupling, which would split Te 5p."], "structure": {"cell": {"a": 6.95, "b": 12.019, "c": 7.127, "beta": 109.07}, "sites": [["Zr", "2a", 0, 0, 0], ["Zr", "2d", 0, 0.5, 0.5], ["Zr", "4g", 0, 0.334, 0], ["Te", "4i", 0.2344, 0, 0.7376], ["Te", "8j", 0.2493, 0.1722, 0.2649]], "relaxed_in": "r²SCAN+rVV10", "starting_structure": "a calculated one from the Open Quantum Materials Database"}, "values": {"filled_shells": {"Zr 4d": {"electrons_per_atom": 3.1, "centre_eV": -2.95, "lower_mark_eV": null, "upper_mark_eV": -0.3}, "Te 5s": {"electrons_per_atom": 1.7, "centre_eV": -12.02, "lower_mark_eV": -12.6, "upper_mark_eV": -10.2}, "Te 5p": {"electrons_per_atom": 4.4, "centre_eV": -3.69, "lower_mark_eV": -5.3, "upper_mark_eV": -2.1}}, "states_at_the_fermi_level_per_eV_per_atom": 0.54, "mean_states_per_eV_per_atom_in_ranges_from_the_fermi_level": {"−1.5 to 0 eV": 0.29, "−0.3 to 0 eV": 0.58, "0 to 0.3 eV": 0.49, "0 to 1.5 eV": 0.89}, "shares_at_the_fermi_level_percent": {"Zr 4d": 81, "Te 5p": 14, "Te 5s": 1, "the rest": 4}, "states_at_the_fermi_level_per_eV_per_atom_of_its_element": {"Zr 4d": 1.11, "Te 5s": 0.006, "Te 5p": 0.12}}, "ground_state": {"method": "r²SCAN+rVV10", "program": "our DFT code", "energy_above_hull_meV_per_atom": 45, "magnetic_order": "none"}, "notes_on_the_results": {"notes": ["Part of Zr 4d lies far down, among the s bands, which pull its lower mark down to −7.5 eV, so that isn't given as a value.", "Within 1.5 eV of the Fermi level the density of states, per eV and atom and averaged over about 0.1 eV, is highest (1.61) at +1.40 eV. Within 1.5 eV of the Fermi level it is lowest (0.12) at −1.30 eV.", "The remaining notes are on the crystal's structure and ground state.", "Another structure of this formula, one from the Materials Project in space group R-3, lies 43 meV per atom below the crystal."]}, "run_times": {"this_property": ["Our DFT code, r²SCAN+rVV10 single point with density of states (10 atoms, 6×6×6 k-mesh, 1,440-point k-mesh for the density of states): 56 s on 16 vCPUs (AMD EPYC)."]}}